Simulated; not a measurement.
{"material": "bilayer WS₂", "family": "van der Waals bilayers", "design": {"layer": "WS2"}, "joint": "bilayer WS₂", "method": "Two layers in vacuum, at 0 K, with their atoms and lattice relaxed in r²SCAN+rVV10 (PAW, 500 eV, and 700 eV for the lattice). They are also pressed up to 1.2 Å closer and relaxed again, and the lower minimum is kept. Stiffnesses are those between the layers' centres of mass, with each plane of atoms free to move as a whole, and that for shear is the mean of two directions. The parted layers keep the joint's lattice. Where a crystal has two unlike gaps that alternate, only one is calculated. Band gaps are found on a k-mesh, where any spin–orbit shift is r²SCAN's, and any shift to HSE06 is interpolated from a mesh that may be coarser. Energies and forces have no spin–orbit coupling or dipole correction. No other stacking, magnetic order or charge-density wave is sought.", "check_against_measurements": {"summary": "Against the shear modes of few-layer graphene, hBN and 18 stacks of chalcogenides, measured by Raman scattering or pump and probe, the mean shear stiffness was 38% off in a change between two of them, and it met the check's bar only without Bi₂Te₃ (Zhao et al., 2014), which had been set aside beforehand. It was too low in every case, and by 26 to 62% in the tellurides, among them MnBi₂Te₄ (Bartram et al., 2022), the only magnet or ternary, and one crystal's softer direction was threefold off (Froehlicher et al., 2017). Against breathing modes the normal stiffness was too low in 17 of 20 crystals, and most of its error is from Bi₂Te₃ and MnBi₂Te₄, whose measurements others contradict. The gap was 0.15 Å wider on average than 26 bulk crystals' (Crystallography Open Database), or 0.08 Å without the four whose outermost atoms are pnictogens. The work of separation missed its bar, and at 0.19 J/m² off in a change did no better than predicting none.", "properties": {"shear stiffness": {"bar": "met", "least_change_taken_as_resolved": "40%"}, "normal stiffness": {"bar": "missed, with an error in a change of 76% on all 20 crystals, against a bar of 28%, and 104% for predicting no change", "least_change_taken_as_resolved": "80%"}, "gap between the layers": {"bar": "missed, with an error in a change of 0.33 Å, against a bar of 0.15, and 0.64 for predicting no change", "least_change_taken_as_resolved": "0.35 Å"}}, "failed": {"work of separation": "an error in a change of 0.19 J/m², against a bar of 0.10 and 0.19 for predicting no change"}}, "start": "The layers began as they lie in a measured crystal (the Crystallography Open Database's entry 9012191; Schutte et al., Journal of Solid State Chemistry, 1987). Their gap began at 3.02 Å. Once relaxed, they were pressed 1.2 Å closer and relaxed again, which led to the same energy, within 0.002 J/m².", "spins": "The calculation has no spin polarisation.", "k_mesh": [20, 20], "values": {"normal_stiffness_GPa_per_nm": 74.4, "breathing_mode_per_cm": 29.8, "breathing_mode_share_of_rigid_motion": 1.0, "shear_stiffness_GPa_per_nm": 24.9, "shear_modes_per_cm": [17.2, 17.2], "gap_between_outermost_nuclei_angstrom": 3.136, "nearest_atoms": "S–S", "nearest_distance_angstrom": 3.63, "work_of_separation_J_per_m2": 0.346, "rigid_pull_angstrom_and_J_per_m2": [[-0.3595, 0.0746], [-0.1795, 0.0151], [0.0005, 0.0], [0.1805, 0.0101], [0.3605, 0.0331], [0.5405, 0.0616], [0.7205, 0.0913], [0.9005, 0.1199], [1.0805, 0.1462]], "one_layer_as_it_lies_in_the_joint": {"method": "HSE06 plus r²SCAN's spin–orbit shift", "band_gap_eV": 2.08}, "bilayer": {"method": "HSE06 plus r²SCAN's spin–orbit shift", "band_gap_eV": 1.9}}, "structure_before_relaxing": {"lattice_angstrom": [[3.153, 0.0, 0.0], [-1.5765, 2.7306, 0.0], [0.0, 0.0, 25.92]], "symbols": ["W", "S", "S", "W", "S", "S"], "positions_angstrom": [[0.0, 1.82, 9.879], [1.576, 0.91, 11.45], [1.576, 0.91, 8.308], [1.576, 0.91, 16.041], [0.0, 1.82, 14.47], [0.0, 1.82, 17.612]], "layer": [0, 0, 0, 1, 1, 1]}, "structure": {"lattice_angstrom": [[3.1698, 0.0, 0.0], [-1.5849, 2.7451, 0.0], [0.0, 0.0, 25.92]], "symbols": ["W", "S", "S", "W", "S", "S"], "positions_angstrom": [[0.0, 1.83, 9.829], [1.585, 0.915, 11.392], [1.585, 0.915, 8.267], [1.585, 0.915, 16.091], [0.0, 1.83, 14.528], [0.0, 1.83, 17.653]], "layer": [0, 0, 0, 1, 1, 1]}, "run_times": ["r²SCAN+rVV10 relaxation of the lattice in the DFT code, 2 runs (6 atoms): 74 to 122 s each on 4 vCPUs (Intel Xeon).", "r²SCAN+rVV10 relaxation, 3 runs (3 to 6 atoms): 10 to 14 s each on 4 vCPUs (Intel Xeon).", "r²SCAN+rVV10 single points, 6 runs (6 atoms): 56 to 296 s each on 4 vCPUs (Intel Xeon).", "r²SCAN+rVV10 band edges, 4 runs (3 to 6 atoms): 3 to 8 s each on 16 vCPUs (AMD EPYC, Intel Xeon).", "r²SCAN spin–orbit band edges, 2 runs (3 to 6 atoms): 5 to 8 s each on 16 vCPUs (AMD EPYC).", "HSE06 band edges, 2 runs (3 to 6 atoms): 6 to 9 s each on 16 vCPUs (AMD EPYC)."]}